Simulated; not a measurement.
{"formula": "KGaSnSe4", "space_group": "I222", "property": "relaxed structure and ground state", "method": {"name": "optB88-vdW", "program": "VASP 6.6.1", "in_general": "The crystal is relaxed with density functional theory in VASP, a plane-wave PAW code, using optB88-vdW, a nonlocal van der Waals functional, with spin. DFT starts from a learned potential's guess (PET-MAD or PET-OMat) where that lies near the starting structure, and from the starting structure too where the guess goes far. A few collinear magnetic orders are tried wherever a moment survives, and the relaxation keeps the starting symmetry unless such an order lowers it. All this is at 0 K, for perfectly ordered crystals, without zero-point energy, spin–orbit coupling or a Hubbard U. VASP gives the energies, forces and stresses, and our own optimiser moves the atoms and the cell, with the stress corrected for the finite cutoff.", "caveats": ["The real crystal is tetragonal, of the TlSe type, with Ga and Sn mixed on one site and half its K sites empty. This is an ordered model of it, in I222."]}, "structure": {"cell": {"a": 6.52, "b": 8.161, "c": 8.173}, "sites": [["K", "2a", 0, 0, 0], ["Ga", "2c", 0, 0, 0.5], ["Sn", "2d", 0, 0.5, 0], ["Se", "8k", 0.237, 0.1697, 0.6633]], "relaxed_in": "optB88-vdW", "starting_structure": "a guess, made by ordering the partly filled sites of an entry of the Crystallography Open Database", "before_relaxation": {"space_group": "I222", "cell": {"a": 6.403, "b": 8.186, "c": 8.186}, "sites": [["K", "2a", 0, 0, 0], ["Ga", "2c", 0, 0, 0.5], ["Sn", "2d", 0, 0.5, 0], ["Se", "8k", 0.235, 0.1625, 0.6625]]}}, "values": {"volume_Å3_per_atom": 31.06, "density_g_per_cm3": 4.15, "formation_energy_eV_per_atom": -0.705, "band_gap_eV": 1.39, "least_direct_gap_eV": 1.39, "magnetic_order": "none"}, "notes_on_the_results": {"notes": ["Relaxed KGaSnSe₄: space group I222, 7 atoms in the primitive cell, 31.06 Å³ per atom, 4.15 g/cm³", "Neighbours: K has 8 Se (4 at 3.45 and 4 at 3.46 Å). Ga has 4 Se at 2.47 Å [GaSe₄ tetrahedron, angles 102 to 114°]. Sn has 4 Se at 2.58 Å [SnSe₄ tetrahedron, angles 97 to 118°]. Se has 1 Ga at 2.47 Å, 1 Sn at 2.58 Å (Ga–Se–Sn 80°) and 2 K at 3.45 and 3.46 Å. The shortest Ga–Sn distance is 3.26 Å.", "Formation energy: −0.705 eV per atom, from bcc K (space group Im-3m), α-Ga (space group Cmce), grey Sn (space group Fd-3m) and trigonal Se (space group P3_121).", "Magnetism: no moments survive from a start with parallel spins.", "Band gap (optB88-vdW): 1.39 eV, direct, at the zone-boundary point k = (0, 0, 1). Here k is in the reciprocal axes of the conventional cell."]}, "run_times": {"this_calculation": ["The learned potential PET-MAD, first guess at the structure, which DFT may not use (7 atoms): 12 s on 4 vCPUs (AMD EPYC).", "VASP, optB88-vdW single point, 2 runs (7 atoms): 34 s (3×3×3 k-mesh, spin-polarised, light settings) and 43 s (96 k-points) on 16 vCPUs (AMD EPYC).", "The learned potential PET-OMat, finite-difference Hessian to precondition DFT's relaxation (7 atoms): 11 s on 4 vCPUs (AMD EPYC).", "VASP, optB88-vdW relaxation (7 atoms, 3×3×3 k-mesh, 3 steps): 69 s on 16 vCPUs (AMD EPYC).", "VASP, optB88-vdW single point with band energies (7 atoms, 45 k-points, bands at 65 k-points): 76 s on 16 vCPUs (AMD EPYC).", "Together these used 61 vCPU-minutes."]}}